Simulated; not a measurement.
{"formula": "C14H12Br4", "space_group": "P-1", "property": "band gap", "method": {"name": "HSE06, without phonons or spin–orbit coupling, but for the values that name the coupling", "program": "dft", "known_error": ""}, "notes": ["Coordinates of k are in the reciprocal axes of the conventional cell."], "values": {"band_gap_eV": 3.15, "gap_type": "indirect", "valence_top_at": "zone-boundary point k = (0, 0.5, 0.5)", "conduction_bottom_at": "zone-boundary point k = (0.5, 0.5, 0.5)", "least_direct_gap_eV": 3.45, "least_direct_gap_at": "zone-boundary point k = (0.5, 0, 0.5)", "band_gap_with_spin_orbit_eV": 3.15}, "structure": {"cell": {"a": 6.591, "b": 7.123, "c": 8.695, "alpha": 84.59, "beta": 77.98, "gamma": 64.51}, "sites": [["C", "2i", 0.0172, 0.091, 0.4745], ["C", "2i", 0.0918, 0.7864, 0.6465], ["C", "2i", 0.1579, 0.143, 0.5479], ["C", "2i", 0.2304, 0.8383, 0.7159], ["C", "2i", 0.2639, 0.021, 0.6655], ["C", "2i", 0.3432, 0.7025, 0.841], ["C", "2i", 0.4086, 0.0836, 0.7392], ["H", "2i", 0.0661, 0.6472, 0.6851], ["H", "2i", 0.1843, 0.2816, 0.5089], ["H", "2i", 0.2561, 0.6086, 0.8988], ["H", "2i", 0.3757, 0.7814, 0.9276], ["H", "2i", 0.4422, 0.0447, 0.2274], ["H", "2i", 0.4577, 0.198, 0.6702], ["Br", "2i", 0.2323, 0.2269, 0.9431], ["Br", "2i", 0.3464, 0.51, 0.2517]], "relaxed_in": "r²SCAN+rVV10", "starting_structure": "a measured one from the Crystallography Open Database"}, "ground_state": {"method": "r²SCAN+rVV10", "program": "dft", "energy_above_hull_meV_per_atom": 108, "band_gap_eV": 2.51, "magnetic_order": "none"}, "notes_on_the_results": {"notes": ["Spin–orbit coupling doesn't change the gap in r²SCAN on this structure, and so is taken not to change HSE06's."]}, "run_times": {"this_property": ["HSE06 single point with band energies (30 atoms, 40 k-points, bands at 5 k-points): 19 s on 32 vCPUs (AMD EPYC).", "r²SCAN single point, 2 runs (30 atoms): 6 s (40 k-points) and 10 s (120 k-points) on 16 vCPUs (AMD EPYC).", "r²SCAN single point with band energies, 2 runs (30 atoms, 40 k-points): 10 s (bands at 132 k-points) and 10 s (bands at 67 k-points) on 16 vCPUs (AMD EPYC).", "r²SCAN+SOC single point with band energies (30 atoms, 40 k-points, with a search for the band edges over many further k-points): 18 s on 16 vCPUs (AMD EPYC).", "Together these used 25 vCPU-minutes.", "Of these, the runs added for a study of the band edges with spin–orbit coupling (methods run: r²SCAN, r²SCAN+SOC) used 14 vCPU-minutes.", "A calculation may also rest on runs that weren't added for it."]}}